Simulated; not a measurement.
{"formula": "LaAgGe2S6", "space_group": "C2/c", "property": "Bader charges", "method": {"name": "r²SCAN, with Bader's analysis of the density", "program": "our DFT code", "known_error": "In our tests on over 100 crystals, our DFT code's and VASP's mean charges of an element differed by 0.01 e in the median, and by about 0.3 e at most, in perchlorates, where our DFT code's match a calculation with all the electrons."}, "notes": ["Sites are numbered by element in the order of the structure's list, and are given only where an element's atoms differ by 0.05 e or more.", "A Bader charge is not an oxidation state: in a salt it's usually smaller, and in an alloy it also counts how the atoms share the space.", "Our own script averages the atoms' charges, and gives any maximum of the density on a bond between two like atoms of a non-metal or metalloid to those atoms.", "The remaining notes are on the crystal's structure and ground state.", "r²SCAN puts Cu's and Ag's filled d levels too high, so such a compound's gap is typically 0.6 to 1.1 eV too narrow, and can close."], "values": {"mean_charges_e": {"Ag": 0.43, "La": 1.98, "Ge": 1.43, "S": -0.88}, "charges_of_unlike_sites_e": {"S1": -0.98, "S2": -0.8, "S3": -0.86}, "mean_basin_volumes_Å3": {"Ag": 22.3, "La": 21.7, "Ge": 13.3, "S": 28.5}}, "structure": {"cell": {"a": 13.208, "b": 11.428, "c": 6.865, "beta": 111.1}, "sites": [["Ag", "4e", 0, 0.2691, 0.25], ["La", "4e", 0, 0.852, 0.25], ["Ge", "8f", 0.2026, 0.4318, 0.728], ["S", "8f", 0.1192, 0.0606, 0.1607], ["S", "8f", 0.1311, 0.428, 0.9838], ["S", "8f", 0.1453, 0.2601, 0.588]], "relaxed_in": "r²SCAN", "starting_structure": "a calculated one from the Alexandria database"}, "ground_state": {"method": "r²SCAN", "program": "our DFT code", "energy_above_hull_meV_per_atom": 86, "magnetic_order": "none"}, "run_times": {"this_property": ["Our DFT code, r²SCAN single point with Bader charges (20 atoms, 90 k-points): 15 s on 16 vCPUs (AMD EPYC)."]}}